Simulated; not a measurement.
{"formula": "Ni3PdO6", "space_group": "R3", "property": "band gap", "method": {"name": "HSE06, without phonons or spin–orbit coupling", "program": "dft", "known_error": "In our tests on 44 magnetic insulators of 3d metals, HSE06 missed the measured gap, mostly an edge of absorption, by 0.7 eV on average, and was usually too wide."}, "notes": ["The least direct gap is taken within one spin.", "HSE06's band edges were sought on its k-mesh, at points where the ground state's bands lie at or near their edges, and where its own levels pointed to a narrower gap. So a place that symmetry doesn't fix is usually taken from those bands, and is only rough.", "HSE06 can hold up moments and open a false gap in a compound that is really a metal, as many with one d electron or a mixed valence are.", "Coordinates of k are in the reciprocal axes of the conventional cell.", "The remaining notes are on the crystal's structure and ground state.", "r²SCAN+U can choose the wrong magnetic order, or give one to a crystal that really has none."], "values": {"band_gap_eV": 1.66, "gap_type": "indirect", "valence_top_at": "near k = (0.38, −0.12, 0.9)", "conduction_bottom_at": "zone-boundary point k = (0, 0.5, 1)", "least_direct_gap_eV": 1.69, "least_direct_gap_at": "near k = (0.39, −0.14, 0.8)", "sizes_of_the_largest_moments_within_atomic_spheres_μB": {"Ni": 1.67}}, "structure": {"cell": {"a": 4.979, "c": 13.544}, "sites": [["Ni", "3a", 0, 0, 0], ["Ni", "3a", 0, 0, 0.1977], ["Ni", "3a", 0, 0, 0.4869], ["Pd", "3a", 0, 0, 0.6855], ["O", "9b", 0.0015, 0.2972, 0.0887], ["O", "9b", 0.0224, 0.6983, 0.5941]], "relaxed_in": "r²SCAN+U (U = 2.4 eV on Ni)", "starting_structure": "a calculated one from the Alexandria database"}, "ground_state": {"method": "r²SCAN+U", "program": "dft", "energy_above_hull_meV_per_atom": 27, "band_gap_eV": 0.4, "magnetic_order": "ferromagnetic"}, "notes_on_the_results": {"notes": ["Both edges belong to the majority spin.", "The remaining notes are on the crystal's structure and ground state.", "The gap depends on the magnetic order: on the k-points of the final runs in r²SCAN+U, an order with opposed spins at +1.2 meV per Ni has a gap about 0.3 eV wider than the given order's."]}, "run_times": {"this_property": ["HSE06 single point with band energies (10 atoms, 81 k-points, bands at 6 k-points, spin-polarised): 38 s on 16 vCPUs (AMD EPYC)."]}}